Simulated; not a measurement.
{"formula": "Na6CdI8", "space_group": "Fm-3m", "property": "refractive index and optical absorption", "method": {"name": "r²SCAN+rVV10 by independent particles, moved to HSE06's gap, without excitons, local fields, phonons or spin–orbit coupling", "program": "dft", "known_error": "In our tests on 54 crystals with direct gaps over 1.2 eV, it missed the refractive index measured below the gap by 3% on average, while Abbe numbers were about a quarter too high, and absorption near the edge was often only half the measured."}, "notes": ["If p, d or f levels of I form a band edge, spin–orbit coupling mixes them, which can brighten a weak or forbidden transition, though not one that parity forbids.", "The onsets share the error of HSE06's gap. In our tests on 31 oxides and halides of Zn, Cd, Ga, In, Ge, Sn or Sb, HSE06's gap was nearly always narrower than the measured one, by 0.55 eV on average.", "The remaining notes are on the crystal's structure and ground state.", "The gap of a halide in r²SCAN+rVV10 is typically 25 to 35% too narrow, by our tests.", "With spin–orbit coupling a gap in r²SCAN+rVV10 is usually too narrow, so it needn't be nearer the real one than the gap without."], "caution": "Some of these results are doubtful; see the notes after them.", "values": {"refractive_index_at_long_wavelengths": 1.9, "electronic_permittivity": 3.61, "refractive_index_at_589_nm": 1.96, "abbe_number": 21, "onset_of_direct_absorption_at_1_per_μm_eV": 3.59, "onset_above_band_gap_eV": 0.09, "onset_of_direct_absorption_at_10_per_μm_eV": 4.69, "direct_absorption_at_589_nm_per_μm": 0, "efficiency_of_an_ideal_solar_cell_0.5_μm_thick_by_direct_absorption_percent": 0.9}, "structure": {"cell": {"a": 12.705}, "sites": [["Na", "24d", 0, 0.25, 0.25], ["Cd", "4a", 0, 0, 0], ["I", "8c", 0.25, 0.25, 0.25], ["I", "24e", 0.2386, 0, 0]], "relaxed_in": "r²SCAN+rVV10", "starting_structure": "a calculated one, made by putting other elements into a structure from the Materials Project or the Crystallography Open Database and relaxing it with the learned potential PET-OMat"}, "ground_state": {"method": "r²SCAN+rVV10", "program": "dft", "energy_above_hull_meV_per_atom": 7, "magnetic_order": "none"}, "notes_on_the_results": {"notes": ["Every transition is moved up by 0.55 eV, which makes the least direct gap 3.50 eV, as in HSE06. That is also its band gap.", "The transition across r²SCAN+rVV10's least direct gap, at Γ, is forbidden or nearly so: its Kane energy 2|p|²/m is under 0.01 eV. The first transition at that point whose mean Kane energy is 1 eV or more lies 0.05 eV higher.", "Up to 10 eV, the mean ε₂, smoothed by 0.1 eV, has peaks of 1.8 at 4.9 eV, 7.4 at 7.2 eV and 6.9 at 8.5 eV.", "Spin–orbit coupling, which is left out, narrows the least direct gap by 0.28 eV, and may move the onsets by as much."]}, "run_times": {"this_property": ["HSE06 single point with band energies (15 atoms, 16 k-points, bands at 2 k-points): 14 s on 16 vCPUs (AMD EPYC).", "r²SCAN+rVV10 single point with independent-particle optics (15 atoms, 4×4×4 k-mesh, 193 bands, k·p interpolation between the k-points): 1.9 min on 4 vCPUs (Intel Xeon).", "r²SCAN+rVV10 single point with independent-particle optics (15 atoms, 4×4×4 k-mesh, 1 k-point for the optics, 36 empty bands): 57 s on 4 vCPUs (Intel Xeon).", "Together these used 15 vCPU-minutes."]}}